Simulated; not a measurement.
{"material": "amorphous Si₅₆Al₃₂Zr₁₂ oxide", "nominal_atomic_percent": {"Al": 11.27, "O": 64.79, "Si": 19.72, "Zr": 4.23}, "how_its_cells_were_made": "The learned potential PET-MAD-S 1.6 cooled 6 melts of about 100 atoms (starting temperature 4000 to 4500 K) at 88 to 99 K/ps, with its pressure corrected to DFT's, to 45% of their starting temperature, and then to 300 K in a few ps. VASP, in r²SCAN+rVV10 without spin, then relaxed each glass's atoms and volume at 0 K. Springs kept the hot anions from pairing. So fast a quench leaves more disorder than a real glass has, and the composition may really crystallise or unmix.", "cell": "Number 4 of 6. One cell's values scatter about the glass's.", "atoms_in_the_cell": {"Al": 12, "O": 66, "Si": 20, "Zr": 4}, "structure": {"method": "A learned potential's quench, last relaxed in r²SCAN+rVV10 by our DFT code.", "cubic_cell_side_angstrom": 11.296, "positions_angstrom": {"Al": [[9.68, 3.62, 8.36], [7.04, 0.09, 5.57], [2.74, 4.7, 5.31], [0.06, 2.21, 10.77], [8.06, 2.92, 6.29], [5.88, 5.47, 5.49], [0.43, 7.15, 1.14], [9.2, 6.36, 3.14], [3.28, 3.16, 0.11], [5.4, 3.03, 6.64], [1.29, 6.37, 7.62], [6.94, 2.59, 9.42]], "O": [[6.68, 1.68, 6.28], [9.52, 5.14, 9.09], [1.73, 2.86, 10.54], [6.29, 5.02, 3.81], [0.54, 5.34, 1.84], [8.37, 6.21, 11.19], [7.57, 3.56, 10.76], [8.23, 2.65, 8.22], [3.73, 8.05, 9.82], [2.25, 2.82, 7.97], [2.36, 6.8, 1.55], [1.65, 0.77, 6.44], [1.93, 3.14, 5.38], [8.85, 0.07, 5.66], [1.29, 5.44, 6.12], [5.1, 8.44, 7.7], [3.2, 8.61, 3.31], [2.52, 5.41, 3.76], [6.13, 5.61, 10.09], [7.61, 7.01, 2.81], [4.91, 6.83, 2.29], [10.37, 7.49, 2.46], [2.86, 4.02, 1.54], [5.79, 7.21, 5.52], [5.87, 2.12, 2.84], [2.09, 10.71, 4.27], [10.95, 0.59, 10.51], [3.86, 4.32, 10.28], [0.41, 8.92, 1.11], [10.76, 3.14, 0.75], [4.55, 11.02, 3.4], [4.09, 1.91, 6.41], [6.61, 9.81, 6.08], [9.82, 3.58, 6.6], [11.13, 2.99, 9.13], [5.59, 3.49, 8.5], [9.18, 7.72, 9.38], [8.72, 10.6, 9.81], [8.43, 2.67, 4.52], [2.57, 7.51, 7.51], [9.23, 4.78, 2.21], [4.44, 5.94, 8.24], [11.21, 1.04, 4.39], [11.09, 7.2, 7.74], [9.88, 5.76, 4.62], [6.12, 8.66, 10.79], [11.18, 3.48, 3.41], [6.59, 4.98, 1.38], [11.26, 10.22, 5.85], [9.35, 9.19, 7.21], [8.7, 1.84, 2.11], [3.92, 8.87, 0.91], [8.98, 9.06, 0.96], [6.3, 1.15, 10.08], [6.83, 4.22, 6.29], [10.98, 6.56, 10.96], [10.19, 0.31, 7.9], [11.04, 9.53, 9.19], [5.99, 0.05, 1.2], [4.16, 1.72, 0.29], [4.39, 4.54, 5.86], [7.13, 0.09, 3.76], [4.15, 9.42, 5.49], [4.45, 10.65, 10.42], [1.39, 5.16, 8.88], [10.06, 10.28, 2.93]], "Si": [[10.27, 8.4, 8.29], [7.2, 5.06, 11.15], [10.7, 4.08, 2.01], [2.18, 5.24, 2.23], [5.47, 8.69, 6.14], [5.85, 0.49, 2.77], [1.41, 3.59, 9.07], [3.52, 9.98, 4.13], [9.91, 10.61, 6.64], [0.93, 0.06, 5.18], [6.32, 6.1, 2.59], [9.65, 6.29, 10.16], [2.52, 2.12, 6.52], [5.22, 0.62, 11.13], [4.56, 9.08, 10.74], [3.94, 7.5, 8.3], [10.31, 9.09, 1.9], [10.26, 10.96, 9.41], [3.64, 7.8, 2.03], [4.96, 4.83, 9.27]], "Zr": [[9.38, 0.74, 3.62], [8.01, 9.0, 10.63], [11.05, 4.36, 5.2], [7.52, 3.22, 2.8]]}}, "density": {"method": "The volume that VASP's r²SCAN+rVV10 gave after the learned potential's quench.", "known_error": "It was 4% from the measured density (root mean square) in 45 oxide glasses and dense films.", "g_per_cm3": 2.66}, "thermal_conductivity": {"method": "Calculated by the harmonic theory of Allen and Feldman, in r²SCAN+rVV10 without spin, by our plane-wave PAW DFT code. That relaxed the cell's atoms again at its volume, to 0.003 eV/Å, and found its force constants by perturbation theory, at 500 eV and Γ. They were interpolated to 4×4×4 wavevectors, with the long-ranged forces of the Born charges. A mode's diffusivity sums its couplings to the others by the heat flux, and we gave that sum's delta function a Gaussian's standard deviation of 1.4 meV, which is four spacings of the lower half of the modes. The modes have Bose–Einstein statistics, and the structure is frozen at every temperature. Anharmonicity, the long free paths of sound waves, any electrons' heat and a film's interfaces are left out.", "known_error": "It usually reads low, and it failed its check on films. For about 55 bulk oxide glasses at room temperature, it gave a median 0.8 of the measured value, and 0.65 to 1.1 for eight in ten. About a quarter of those were measured as diffusivities, which we multiplied by our own heat capacities. For 19 oxide and nitride films the median was 0.8 too, but that range was 0.5 to 1.6, and it predicted the changes between one laboratory's films no better than assuming none. In–Zn and In–Ga–Zn oxides read 0.45 to 0.75, and no oxide of Hf or Zr could be checked. Other temperatures are nearly unchecked, and the cold values can be much lower still, as Si₃N₄'s was at 100 K.", "at_300_k_w_per_m_k": 0.876, "along_x_y_and_z_at_300_k_w_per_m_k": [0.82, 0.918, 0.891], "by_temperature_w_per_m_k": {"100 K": 0.433, "150 K": 0.603, "200 K": 0.723, "250 K": 0.811, "300 K": 0.876, "400 K": 0.965, "500 K": 1.02, "600 K": 1.06}}, "dielectric_response": {"method": "Perturbation theory in r²SCAN+rVV10 by our DFT code, on a shifted 2×2×2 mesh, with the ions' part from the harmonic modes at Γ. One soft mode can dominate that part in a cell.", "known_error": "These weren't themselves checked against measurements. In 356 oxide cells both constants were a median 2% above those of a method in VASP, whose static constant erred by about 25% against measured oxides. That one was 1.6 to 1.8 times too high for five of nine films with much La or Zr, and only 0.4 to 0.6 of the four highest measured constants, those of Nb₂O₅, SrTa₂O₆, LaLuO₃ and a bismuth borate.", "electronic_dielectric_constant": 2.44, "static_dielectric_constant": 5.7, "mean_born_charges_e": {"Al": 2.71, "O": -1.72, "Si": 3.23, "Zr": 4.09}}, "run_times": ["r²SCAN+rVV10 relaxation, perturbation theory with a field and Allen–Feldman sums in our DFT code (102 atoms): 502 s on 16 vCPUs (AMD EPYC)."]}